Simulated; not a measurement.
{"material": "CoSb on 3C-SiC(001)", "family": "contacts to silicon carbide", "design": {"semiconductor": "3C-SiC", "face": "(001)", "contact": "CoSb"}, "name": "CoSb on 3C-SiC(001)", "semiconductor": "3C-SiC", "semiconductor_face": "(001)", "contact": "CoSb", "contact_structure": "relaxed from COD 1541039", "contact_space_group": "P6_3/mmc", "spin": "parallel moments", "terminating_element": null, "segregated_element": null, "method": "Periodic cells of alternating semiconductor and contact, each with two interfaces and its own orientation of the contact, which takes the strain. The learned potential PET-MAD chose each cell's endings and arrangement. Our DFT code then relaxed all but the semiconductor's middle in r²SCAN (PAW, 480 eV). A barrier joins r²SCAN's Fermi level to the bulk's HSE06 band edges through the electrostatic potential in that middle, with spin–orbit coupling in the valence edge. It and the interface energy are means of the cell's two interfaces. The interface energy is against the bulk semiconductor and the strained contact, whose strain energy is the learned potential's, at the chemical potentials given, which are in the middle of any range that is left free, and against the pure element for any added atoms. That with no reservoir has each cell at the potentials that favour it least, of those that the two crystals allow. A relaxation has settled once its forces are under 0.12 eV/Å and the next step promises under 0.03 eV, or once they are under 0.35 eV/Å and two steps have gained under 0.03 eV.", "check_against_measurements": {"summary": "This method failed its comparison with measurements on such contacts. Against 8 published barriers of cleanly laid or reacted contacts on bare 6H-SiC, it was 0.39 eV off (root mean square), and 0.18 eV too high on average. Seven more, on oxygen-covered 3C-SiC, were 0.71 eV too low. Over all 15, the difference between two contacts was 0.51 eV off, which is worse than the 0.41 eV of predicting none, and had the right sign in only 12 of 23 pairs that differ by 0.2 eV or more. Most compounds, and interface energies, are unchecked. The calculated gaps are 0.11 to 0.14 eV under the measured ones in Hara's thesis (Kyoto University). So these values are this method's, and aren't known to be a real contact's.", "properties": {}}, "notes": ["with one cell, the barrier is that of the arrangement found, and another search could give a different one", "every interface is clean and at 0 K; the search lets the outer 3 to 4 Å of each crystal mix, which for a reactive metal can take up most or all of the contact, as that may be only 11 Å thick", "the search is short and can miss the lowest arrangement, and the barriers have no image lowering or band bending", "the k-mesh is shifted to leave out the zone's centre, so states at a band's very edge aren't sampled; a negative barrier means that the Fermi level lies in the band, and its size is rough", "VASP supplied the band edges' small steps from the k-mesh to the true extrema, and the spin–orbit shift", "the learned potential has no spin; in r²SCAN the moments were set parallel and no other order was tried, though the real crystal may be antiferromagnetic or nonmagnetic"], "caution": "Some of these results are doubtful; see the notes after them.", "electron_barrier_eV": 0.5, "hole_barrier_eV": 1.72, "hse06_band_gap_eV": 2.22, "interface_energy_J_per_m2": 1.87, "interface_energy_with_no_reservoir_J_per_m2": 2.18, "values_are": "means over the cells", "cells_without_a_result": 1, "barrier_standard_error_eV": 0.27, "barrier_standard_error_is": "from the 0.27 eV by which such a contact's cells usually scatter", "chemical_potentials_against_the_elements_eV": {"Si": -0.36, "C": -0.36, "Co": -0.04, "Sb": -0.04}, "cells": [{"contact_face": "(10-11)", "contact_strains_percent": [2.0, 1.4], "area_angstrom2": 75.8, "formula": "C72Co28Sb30Si80", "electron_barrier_eV": 0.5, "hole_barrier_eV": 1.72, "interface_energy_J_per_m2": 1.87, "rough_electron_barriers_at_the_semiconductors_upper_and_lower_faces_from_the_field_in_its_middle_eV": [0.42, 0.58], "k_mesh": [4, 4, 1], "largest_force_eV_per_angstrom": 0.192, "relaxation_settled": false, "thickest_mixed_layer_angstrom": 0.0, "contact_atoms": 58, "contact_atoms_over_3.6_angstrom_from_the_semiconductors": 39, "structure_from_the_learned_potential": {"lattice_angstrom": [[6.157, 6.157, 0.0], [-6.157, 6.157, 0.0], [2.916, -1.957, 35.308]], "species": ["Co", "Co", "Co", "Sb", "Sb", "Sb", "Sb", "Co", "Sb", "Sb", "Co", "Co", "Co", "Co", "Si", "Si", "Si", "Si", "Si", "Si", "Si", "Si", "C", "C", "C", "C", "C", "C", "C", "C", "Si", "Si", "Si", "Si", "Si", "Si", "Si", "Si", "C", "C", "C", "C", "C", "C", "C", "C", "Si", "Si", "Si", "Si", "Si", "Si", "Si", "Si", "C", "C", "C", "C", "C", "C", "C", "C", "Si", "Si", "Si", "Si", "Si", "Si", "Si", "Si", "C", "C", "C", "C", "C", "C", "C", "C", "Si", "Si", "Si", "Si", "Si", "Si", "Si", "Si", "C", "C", "C", "C", "C", "C", "C", "C", "Si", "Si", "Si", "Si", "Si", "Si", "Si", "Si", "C", "C", "C", "C", "C", "C", "C", "C", "Si", "Si", "Si", "Si", "Si", "Si", "Si", "Si", "C", "C", "C", "C", "C", "C", "C", "C", "Si", "Si", "Si", "Si", "Si", "Si", "Si", "Si", "C", "C", "C", "C", "C", "C", "C", "C", "Si", "Si", "Si", "Si", "Si", "Si", "Si", "Si", "C", "C", "C", "C", "C", "C", "C", "C", "Si", "Si", "Si", "Si", "Si", "Si", "Si", "Si", "Co", "Co", "Sb", "Sb", "Sb", "Sb", "Sb", "Sb", "Co", "Co", "Co", "Sb", "Sb", "Sb", "Co", "Co", "Co", "Sb", "Sb", "Sb", "Co", "Co", "Co", "Sb", "Sb", "Sb", "Co", "Co", "Co", "Sb", "Sb", "Sb", "Co", "Co", "Co", "Sb", "Sb", "Sb", "Co", "Co", "Co", "Sb", "Sb", "Sb"], "cartesian_positions_angstrom": [[-3.648, 6.579, -14.152], [0.576, 6.581, -14.095], [4.612, 6.719, -14.052], [-1.595, 3.011, -13.18], [0.586, 8.918, -13.063], [2.525, 2.72, -12.987], [-5.624, 5.784, -12.702], [-1.551, 10.46, -12.718], [-1.571, 6.426, -12.619], [2.554, 5.77, -12.561], [0.21, 4.571, -12.237], [-3.341, 4.587, -12.165], [0.286, 1.88, -12.031], [2.722, 8.042, -11.946], [4.579, 7.736, -10.487], [-1.208, 10.729, -10.449], [-1.596, 4.595, -10.444], [1.492, 10.783, -10.305], [1.227, 4.634, -10.302], [-1.093, 7.637, -10.298], [1.362, 7.72, -10.258], [1.281, 1.582, -10.228], [4.63, 6.143, -9.374], [-1.52, 9.22, -9.324], [-1.552, 3.08, -9.289], [-1.519, 6.121, -9.262], [-4.595, 6.2, -9.238], [1.538, 3.12, -9.235], [1.514, 6.128, -9.222], [1.525, 9.262, -9.18], [3.101, 6.14, -8.226], [-3.051, 9.247, -8.208], [6.133, 6.166, -8.189], [-3.054, 6.174, -8.177], [-3.072, 3.084, -8.169], [-0.041, 3.092, -8.15], [-0.009, 9.248, -8.141], [-0.011, 6.137, -8.124], [3.097, 4.617, -7.106], [3.09, 7.68, -7.106], [-3.068, 7.715, -7.097], [-0.014, 1.541, -7.088], [-3.072, 4.63, -7.081], [-0.017, 10.796, -7.08], [-0.01, 7.697, -7.066], [-0.009, 4.608, -7.049], [1.54, 1.543, -6.002], [1.548, 7.692, -5.999], [-4.619, 4.626, -5.996], [1.552, 4.614, -5.994], [4.611, 7.693, -5.989], [4.613, 4.626, -5.986], [-1.544, 7.703, -5.981], [-1.549, 4.619, -5.971], [-1.544, 3.075, -4.896], [-1.542, 6.163, -4.894], [-4.618, 6.163, -4.906], [1.543, 3.077, -4.905], [1.543, 6.155, -4.905], [1.541, 9.237, -4.91], [-1.54, 9.242, -4.898], [4.615, 6.16, -4.896], [0.0, 0.0, -3.81], [0.0, 3.079, -3.81], [-3.079, 3.079, -3.81], [-3.079, 6.157, -3.81], [3.079, 3.079, -3.81], [3.079, 6.157, -3.81], [0.0, 6.157, -3.81], [0.0, 9.236, -3.81], [0.0, 1.539, -2.721], [0.0, 4.618, -2.721], [-3.079, 4.618, -2.721], [-3.079, 7.696, -2.721], [3.079, 4.618, -2.721], [3.079, 7.696, -2.721], [0.0, 7.696, -2.721], [0.0, 10.775, -2.721], [1.539, 10.775, -1.633], [1.539, 1.539, -1.633], [4.618, 7.696, -1.633], [-1.539, 4.618, -1.633], [-1.539, 7.696, -1.633], [4.618, 4.618, -1.633], [1.539, 4.618, -1.633], [1.539, 7.696, -1.633], [-4.618, 6.157, -0.544], [1.539, 3.079, -0.544], [-1.539, 3.079, -0.544], [-1.539, 6.157, -0.544], [-1.539, 9.236, -0.544], [4.618, 6.157, -0.544], [1.539, 6.157, -0.544], [1.539, 9.236, -0.544], [-3.079, 3.079, 0.544], [-3.079, 6.157, 0.544], [0.0, 0.0, 0.544], [0.0, 3.079, 0.544], [0.0, 6.157, 0.544], [0.0, 9.236, 0.544], [3.079, 3.079, 0.544], [3.079, 6.157, 0.544], [-3.079, 4.618, 1.633], [-3.079, 7.696, 1.633], [0.0, 1.539, 1.633], [0.0, 4.618, 1.633], [0.0, 7.696, 1.633], [0.0, 10.775, 1.633], [3.079, 4.618, 1.633], [3.079, 7.696, 1.633], [4.618, 7.696, 2.721], [-1.539, 4.618, 2.721], [-4.618, 4.618, 2.721], [1.539, 1.539, 2.721], [1.539, 4.618, 2.721], [1.539, 7.696, 2.721], [-1.539, 7.696, 2.721], [4.618, 4.618, 2.721], [-1.539, 3.079, 3.81], [-1.539, 6.157, 3.81], [-4.618, 6.157, 3.81], [1.539, 3.079, 3.81], [1.539, 6.157, 3.81], [1.539, 9.236, 3.81], [-1.539, 9.236, 3.81], [4.618, 6.157, 3.81], [0.009, 0.002, 4.9], [0.009, 3.073, 4.894], [-3.082, 3.084, 4.887], [-3.08, 6.151, 4.908], [3.078, 3.076, 4.902], [3.075, 6.152, 4.892], [-0.004, 6.162, 4.899], [-0.004, 9.228, 4.894], [3.069, 7.705, 5.956], [0.004, 4.613, 5.975], [0.006, 10.766, 5.978], [3.073, 4.612, 6.0], [-0.023, 7.7, 6.008], [-3.075, 7.694, 6.007], [0.033, 1.542, 6.007], [-3.085, 4.607, 6.01], [4.602, 7.702, 7.026], [1.543, 7.705, 7.057], [-1.519, 10.78, 7.06], [-1.514, 4.585, 7.066], [1.517, 4.638, 7.085], [1.511, 10.739, 7.095], [-1.565, 7.69, 7.125], [-4.571, 7.701, 7.127], [4.62, 6.175, 8.087], [1.538, 6.193, 8.133], [-1.535, 3.052, 8.141], [-1.542, 6.095, 8.192], [1.513, 9.206, 8.206], [-4.596, 6.114, 8.208], [-1.562, 9.273, 8.21], [1.555, 3.12, 8.238], [-0.027, 0.349, 9.113], [-3.062, 5.614, 9.189], [-0.013, 2.715, 9.194], [0.003, 6.456, 9.2], [3.1, 6.076, 9.225], [3.084, 3.629, 9.234], [-0.043, 8.865, 9.232], [-3.064, 3.134, 9.289], [3.282, 7.687, 11.071], [-0.386, 7.763, 11.22], [1.332, 5.883, 11.47], [5.474, 6.154, 11.548], [-2.798, 6.372, 11.572], [-0.911, 3.188, 11.654], [-2.417, 9.278, 11.686], [1.461, 9.363, 11.797], [-0.813, 5.482, 12.847], [3.447, 5.434, 12.868], [-4.79, 5.51, 12.924], [3.397, 7.735, 14.026], [-0.646, 7.748, 14.06], [1.365, 1.574, 14.134], [-0.619, 3.231, 14.179], [-2.784, 9.392, 14.217], [1.366, 9.414, 14.287], [1.353, 4.924, 14.452], [-2.735, 4.9, 14.492], [-0.692, 11.056, 14.503], [1.368, 7.241, 15.651], [-0.706, 1.086, 15.639], [-2.717, 7.242, 15.652], [-0.694, 3.404, 16.798], [3.429, 3.407, 16.811], [1.361, 9.561, 16.843], [1.365, 5.056, 16.997], [-0.682, 11.227, 17.041], [-2.74, 5.063, 17.025], [-0.678, 6.71, 17.211], [3.415, 6.714, 17.183], [-4.788, 6.745, 17.157], [-2.771, 2.873, 18.366], [1.375, 2.909, 18.371], [-0.671, 9.026, 18.377], [1.384, 5.218, 19.558], [5.501, 5.161, 19.606], [-2.772, 5.184, 19.585], [3.47, 6.852, 19.743], [-4.802, 6.878, 19.68], [-0.718, 6.856, 19.786], [1.361, 8.553, 19.963], [-0.691, 2.395, 19.904], [-2.731, 8.543, 19.966]]}, "structure_relaxed_in_r2scan": {"lattice_angstrom": [[6.157, 6.157, 0.0], [-6.157, 6.157, 0.0], [2.93, -1.609, 35.503]], "species": ["Co", "Co", "Co", "Sb", "Sb", "Sb", "Sb", "Co", "Sb", "Sb", "Co", "Co", "Co", "Co", "Si", "Si", "Si", "Si", "Si", "Si", "Si", "Si", "C", "C", "C", "C", "C", "C", "C", "C", "Si", "Si", "Si", "Si", "Si", "Si", "Si", "Si", "C", "C", "C", "C", "C", "C", "C", "C", "Si", "Si", "Si", "Si", "Si", "Si", "Si", "Si", "C", "C", "C", "C", "C", "C", "C", "C", "Si", "Si", "Si", "Si", "Si", "Si", "Si", "Si", "C", "C", "C", "C", "C", "C", "C", "C", "Si", "Si", "Si", "Si", "Si", "Si", "Si", "Si", "C", "C", "C", "C", "C", "C", "C", "C", "Si", "Si", "Si", "Si", "Si", "Si", "Si", "Si", "C", "C", "C", "C", "C", "C", "C", "C", "Si", "Si", "Si", "Si", "Si", "Si", "Si", "Si", "C", "C", "C", "C", "C", "C", "C", "C", "Si", "Si", "Si", "Si", "Si", "Si", "Si", "Si", "C", "C", "C", "C", "C", "C", "C", "C", "Si", "Si", "Si", "Si", "Si", "Si", "Si", "Si", "C", "C", "C", "C", "C", "C", "C", "C", "Si", "Si", "Si", "Si", "Si", "Si", "Si", "Si", "Co", "Co", "Sb", "Sb", "Sb", "Sb", "Sb", "Sb", "Co", "Co", "Co", "Sb", "Sb", "Sb", "Co", "Co", "Co", "Sb", "Sb", "Sb", "Co", "Co", "Co", "Sb", "Sb", "Sb", "Co", "Co", "Co", "Sb", "Sb", "Sb", "Co", "Co", "Co", "Sb", "Sb", "Sb", "Co", "Co", "Co", "Sb", "Sb", "Sb"], "cartesian_positions_angstrom": [[-3.65, 6.616, -14.174], [0.486, 6.575, -14.137], [4.609, 6.678, -14.229], [-1.589, 2.916, -13.134], [0.534, 8.935, -13.073], [2.519, 2.783, -12.994], [-5.646, 5.803, -12.666], [-1.61, 10.545, -12.754], [-1.62, 6.467, -12.594], [2.53, 5.931, -12.551], [0.211, 4.594, -12.283], [-3.343, 4.58, -12.229], [0.351, 1.912, -12.009], [2.664, 8.213, -11.8], [4.606, 7.751, -10.472], [-1.225, 10.745, -10.469], [-1.559, 4.609, -10.42], [1.493, 10.77, -10.318], [1.21, 4.627, -10.311], [-1.143, 7.634, -10.254], [1.276, 7.687, -10.22], [1.346, 1.568, -10.224], [4.635, 6.154, -9.373], [-1.525, 9.238, -9.313], [-1.544, 3.085, -9.274], [-1.532, 6.113, -9.226], [-4.586, 6.179, -9.234], [1.537, 3.115, -9.23], [1.502, 6.112, -9.208], [1.53, 9.256, -9.18], [3.099, 6.136, -8.229], [-3.054, 9.254, -8.196], [6.136, 6.166, -8.192], [-3.059, 6.166, -8.158], [-3.069, 3.078, -8.17], [-0.033, 3.087, -8.144], [-0.012, 9.249, -8.14], [-0.017, 6.124, -8.108], [3.099, 4.622, -7.096], [3.091, 7.678, -7.104], [-3.068, 7.714, -7.089], [-0.007, 1.537, -7.082], [-3.074, 4.62, -7.072], [-0.014, 10.795, -7.077], [-0.009, 7.695, -7.062], [-0.006, 4.6, -7.034], [1.544, 1.543, -5.998], [1.549, 7.691, -5.999], [-4.617, 4.622, -5.993], [1.555, 4.614, -5.99], [4.612, 7.69, -5.991], [4.615, 4.627, -5.985], [-1.544, 7.703, -5.979], [-1.55, 4.613, -5.969], [-1.544, 3.071, -4.894], [-1.542, 6.16, -4.893], [-4.617, 6.161, -4.904], [1.544, 3.077, -4.9], [1.544, 6.155, -4.902], [1.54, 9.234, -4.906], [-1.539, 9.243, -4.895], [4.616, 6.159, -4.894], [0.0, 0.0, -3.81], [0.0, 3.079, -3.81], [-3.079, 3.079, -3.81], [-3.079, 6.157, -3.81], [3.079, 3.079, -3.81], [3.079, 6.157, -3.81], [0.0, 6.157, -3.81], [0.0, 9.236, -3.81], [0.0, 1.539, -2.721], [0.0, 4.618, -2.721], [-3.079, 4.618, -2.721], [-3.079, 7.696, -2.721], [3.079, 4.618, -2.721], [3.079, 7.696, -2.721], [0.0, 7.696, -2.721], [0.0, 10.775, -2.721], [1.539, 10.775, -1.633], [1.539, 1.539, -1.633], [4.618, 7.696, -1.633], [-1.539, 4.618, -1.633], [-1.539, 7.696, -1.633], [4.618, 4.618, -1.633], [1.539, 4.618, -1.633], [1.539, 7.696, -1.633], [-4.618, 6.157, -0.544], [1.539, 3.079, -0.544], [-1.539, 3.079, -0.544], [-1.539, 6.157, -0.544], [-1.539, 9.236, -0.544], [4.618, 6.157, -0.544], [1.539, 6.157, -0.544], [1.539, 9.236, -0.544], [-3.079, 3.079, 0.544], [-3.079, 6.157, 0.544], [0.0, 0.0, 0.544], [0.0, 3.079, 0.544], [0.0, 6.157, 0.544], [0.0, 9.236, 0.544], [3.079, 3.079, 0.544], [3.079, 6.157, 0.544], [-3.079, 4.618, 1.633], [-3.079, 7.696, 1.633], [0.0, 1.539, 1.633], [0.0, 4.618, 1.633], [0.0, 7.696, 1.633], [0.0, 10.775, 1.633], [3.079, 4.618, 1.633], [3.079, 7.696, 1.633], [4.618, 7.696, 2.721], [-1.539, 4.618, 2.721], [-4.618, 4.618, 2.721], [1.539, 1.539, 2.721], [1.539, 4.618, 2.721], [1.539, 7.696, 2.721], [-1.539, 7.696, 2.721], [4.618, 4.618, 2.721], [-1.539, 3.079, 3.81], [-1.539, 6.157, 3.81], [-4.618, 6.157, 3.81], [1.539, 3.079, 3.81], [1.539, 6.157, 3.81], [1.539, 9.236, 3.81], [-1.539, 9.236, 3.81], [4.618, 6.157, 3.81], [0.01, -0.0, 4.898], [0.01, 3.069, 4.892], [-3.081, 3.083, 4.884], [-3.081, 6.144, 4.907], [3.078, 3.075, 4.901], [3.075, 6.149, 4.89], [-0.004, 6.158, 4.896], [-0.004, 9.225, 4.892], [3.069, 7.704, 5.942], [0.003, 4.607, 5.967], [0.008, 10.762, 5.969], [3.075, 4.607, 5.992], [-0.024, 7.694, 5.995], [-3.073, 7.687, 6.0], [0.033, 1.536, 5.997], [-3.086, 4.602, 6.006], [4.601, 7.693, 7.013], [1.542, 7.7, 7.041], [-1.516, 10.774, 7.051], [-1.513, 4.576, 7.061], [1.516, 4.632, 7.073], [1.51, 10.73, 7.092], [-1.563, 7.682, 7.114], [-4.571, 7.689, 7.118], [4.614, 6.169, 8.064], [1.542, 6.192, 8.103], [-1.539, 3.036, 8.118], [-1.536, 6.086, 8.183], [1.511, 9.189, 8.192], [-4.595, 6.103, 8.196], [-1.55, 9.262, 8.188], [1.55, 3.107, 8.214], [-0.034, 0.317, 9.105], [-3.059, 5.621, 9.184], [-0.02, 2.706, 9.174], [0.025, 6.407, 9.191], [3.098, 6.086, 9.206], [3.085, 3.596, 9.203], [-0.042, 8.868, 9.243], [-3.061, 3.11, 9.27], [3.24, 7.639, 11.073], [-0.334, 7.717, 11.184], [1.282, 5.718, 11.432], [5.474, 6.065, 11.537], [-2.807, 6.275, 11.608], [-0.906, 3.083, 11.646], [-2.438, 9.141, 11.621], [1.464, 9.311, 11.818], [-0.794, 5.378, 12.886], [3.427, 5.258, 12.922], [-4.807, 5.402, 12.949], [3.366, 7.635, 13.947], [-0.617, 7.662, 13.972], [1.325, 1.467, 14.141], [-0.673, 3.107, 14.241], [-2.771, 9.303, 14.259], [1.368, 9.305, 14.355], [1.287, 4.874, 14.492], [-2.74, 4.818, 14.526], [-0.652, 11.005, 14.563], [1.365, 7.226, 15.692], [-0.73, 1.095, 15.705], [-2.715, 7.264, 15.675], [-0.727, 3.453, 16.878], [3.425, 3.456, 16.894], [1.365, 9.631, 16.907], [1.348, 5.137, 17.102], [-0.696, 11.298, 17.117], [-2.734, 5.17, 17.079], [-0.693, 6.855, 17.308], [3.421, 6.832, 17.302], [-4.804, 6.835, 17.274], [-2.751, 3.057, 18.508], [1.364, 3.073, 18.491], [-0.694, 9.217, 18.518], [1.379, 5.456, 19.702], [5.426, 5.392, 19.719], [-2.721, 5.414, 19.662], [3.443, 7.144, 19.866], [-4.797, 7.14, 19.836], [-0.712, 7.132, 19.892], [1.358, 8.8, 20.152], [-0.691, 2.68, 20.177], [-2.73, 8.83, 20.187]]}}], "notes_on_the_results": {"notes": ["the relaxation of cell 1 stopped before it had settled, so those values aren't a fully relaxed interface's", "the search could add or remove atoms at the chemical potentials given, as if from a reservoir, and the interface energy includes what that gained; had the two crystals been their only source, with pure elements left over, the same cells would give 2.18 J/m², or less if those elements reacted in turn", "the learned potential has this contact's own cell up to 5% from r²SCAN's, so its choice of cells, and the strain energy that the interface energy rests on, are less sure"]}, "run_times": ["structure search with the learned potential PET-MAD, 2 runs (210 to 240 atoms): 1,189 to 1,299 s each on 16 vCPUs (Intel Xeon).", "r²SCAN relaxation in our DFT code (210 atoms): 4,908 s on 16 vCPUs (Intel Xeon).", "r²SCAN single point in our DFT code (210 atoms): 1,536 s on 60 vCPUs (AMD EPYC).", "r²SCAN relaxation in our DFT code, with no result: 8,840 s on 16 vCPUs (AMD EPYC)."]}